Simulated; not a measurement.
{"formula": "Sc2SbP", "space_group": "P6_3/mmc", "property": "electric field gradients and quadrupole couplings", "method": {"name": "r²SCAN", "program": "dft", "known_error": "In our tests on 74 crystals, 83 quadrupole couplings of various elements lay typically 10% from the measured ones, and within 25% four times in five, though small ones can be far off."}, "notes": ["The gradients are for atoms at rest. Vzz is the tensor's principal value of largest size. A coupling is the size of eQVzz/h, for the isotope's tabulated quadrupole moment Q (Stone, IAEA, INDC(NDS)-0833, 2021).", "Spin–orbit coupling is left out, which can move the gradients at and beside Sb. In our tests it moved some heavy elements' by next to nothing, and Bi's in Bi₂Se₃ by over half."], "caution": "Some of these results are doubtful; see the notes after them.", "structure": {"cell": {"a": 3.92, "c": 13.232}, "sites": [["Sc", "4f", "1/3", "2/3", 0.6095], ["Sb", "2c", "1/3", "2/3", 0.25], ["P", "2a", 0, 0, 0]], "relaxed_in": "r²SCAN", "starting_structure": "a calculated one, made by putting other elements into a structure from the Materials Project or the Crystallography Open Database and relaxing it with the learned potential PET-OMat"}, "values": {"sites": {"Sc": {"Vzz_1e21_V_per_m2": -0.84, "asymmetry": 0.0, "isotope": "45Sc", "quadrupole_coupling_size_MHz": 4.49, "highest_NQR_line_MHz": 0.963}, "Sb": {"Vzz_1e21_V_per_m2": -5.22, "asymmetry": 0.0, "Vzz_axis": "along c", "isotope": "121Sb", "quadrupole_coupling_size_MHz": 68.5, "highest_NQR_line_MHz": 20.6}, "P": {"Vzz_1e21_V_per_m2": 0.07, "asymmetry": 0.0}}}, "ground_state": {"method": "r²SCAN", "program": "dft", "energy_above_hull_meV_per_atom": 23, "magnetic_order": "none"}, "notes_on_the_results": {"notes": ["By Löwdin's projections, Sb's p orbital along the axis of Vzz holds 1.38 electrons, and the two across it 1.30 each on average. These counts move charge from anions to cations, so they compare only between sites with like neighbours, and to about 0.03 electron. In our tests an imbalance of under 0.2 electron followed the gradient poorly.", "At Sc and P, a coarser mesh of k-points may change the gradient by up to a quarter, or by 0.04 × 10²¹ V/m² where it is small."]}, "run_times": {"this_property": ["r²SCAN single point with electric field gradients (8 atoms, 3,087 k-points): 10 s on 16 vCPUs (AMD EPYC).", "r²SCAN single point with electric field gradients (8 atoms, 1,280 k-points): 18 s on 4 vCPUs (AMD EPYC).", "r²SCAN single point (8 atoms, 676 k-points): 17 s on 4 vCPUs (AMD EPYC).", "Together these used 5.0 vCPU-minutes."]}}